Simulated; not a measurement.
{"formula": "K2SbBr5", "space_group": "C2", "property": "band gap", "method": {"name": "HSE06, without phonons or spin–orbit coupling, but for the values that name the coupling", "program": "dft", "known_error": "In our tests on 31 oxides and halides of Zn, Cd, Ga, In, Ge, Sn or Sb, HSE06's gap was nearly always narrower than the measured one, by 0.55 eV on average."}, "notes": ["HSE06's band edges were sought on its k-mesh, at points where the ground state's bands lie at or near their edges, and where its own levels pointed to a narrower gap. So a place that symmetry doesn't fix is usually taken from those bands, and is only rough.", "The change that spin–orbit coupling makes to the gap is from HSE06 made self-consistent with it.", "Coordinates of k are in the reciprocal axes of the conventional cell."], "values": {"band_gap_eV": 2.33, "gap_type": "indirect", "valence_top_at": "zone-boundary point k = (0.5, 0.5, −0.5)", "conduction_bottom_at": "near k = (0.12, 0.5, −0.04)", "least_direct_gap_eV": 2.36, "least_direct_gap_at": "zone-boundary point k = (0.5, 0.5, −0.5)", "band_gap_with_spin_orbit_eV": 2.27, "gap_type_with_spin_orbit": "indirect, but nearly direct", "least_direct_gap_with_spin_orbit_eV": 2.3}, "structure": {"cell": {"a": 13.383, "b": 6.072, "c": 9.346, "beta": 121.99}, "sites": [["K", "4c", 0.209, 0, 0.7386], ["Sb", "2a", 0, 0.0012, 0], ["Br", "2a", 0, 0.4321, 0], ["Br", "4c", 0.056, 0.9988, 0.3313], ["Br", "4c", 0.2409, 0.0011, 0.1235]], "relaxed_in": "r²SCAN+rVV10", "starting_structure": "a calculated one from the Alexandria database"}, "ground_state": {"method": "r²SCAN+rVV10", "program": "dft", "energy_above_hull_meV_per_atom": 69, "band_gap_eV": 1.89, "band_gap_with_spin_orbit_eV": 1.83, "magnetic_order": "none"}, "run_times": {"this_property": ["HSE06 single point with band energies, 2 runs (8 atoms): 7 s (12 k-points, bands at 2 k-points) and 20 s (30 k-points, bands at 4 k-points) on 16 vCPUs (AMD EPYC).", "HSE06+SOC single point with band energies (8 atoms, 12 k-points, bands at 2 k-points): 44 s on 16 vCPUs (AMD EPYC).", "Together these used 19 vCPU-minutes."]}}